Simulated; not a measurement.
{"material": "amorphous Ti₀.₈Lu₀.₂O₁.₉ on GaN", "family": "amorphous insulators on GaN and silicon carbide", "design": {"channel": "GaN", "host": "Ti", "guest": "Lu", "share": 0.2, "nitrogen": 0}, "what": "one cell of amorphous Ti₀.₈Lu₀.₂O₁.₉", "formula": "Lu8Ti32O76", "method": "Quenched from the melt with the learned potential PET-MAD, which also gave the vibrations, and relaxed with its cell in r²SCAN (our DFT code). The gap with vibrations is from one snapshot, so its difference from the gap at rest is noisy. A gap is at Γ. It passes over one filled level for every 20 anions, and up to as many empty ones that are spread over fewer than ten atoms. The number of empty levels that are passed over is 0 in r²SCAN, 0 in HSE06, and in dielectric-dependent PBE0 0 at rest and 2 in the snapshot. So those four gaps may not all end on the same level. With no empty level passed over in each, and the same filled ones, the gaps would be 3.24, 4.48, 4.97 and 4.53 eV. Our DFT code is version 0.2.0, and VASP is version 6.6.1, in our patched build r10. PET-MAD gives forces in two ways, as the gradient of its energy and by a quicker direct prediction, which needn't agree with it. This cell was quenched with the gradient, and the glasses in the method's own check against measurements with the direct forces. The optical permittivity is from r²SCAN in VASP.", "check_against_measurements": {"summary": "Barriers for holes were compared with 18 photoemission values from three groups, mostly of simple oxides on GaN. A change of insulator within one group's values was 0.63 eV off, against 1.03 eV for predicting no change, but among the metal oxides alone it was hardly better than predicting no change. Barriers for electrons failed the same check (1.6 eV off, no better than no change), and oxynitrides, the interface's own dipole and the other properties are unchecked.", "properties": {"barrier for holes": {"bar": "missed, with an error in a change of 0.63 eV, where 0.5 was allowed and predicting no change gives 1.03", "least_change_taken_as_resolved": "0.65 eV"}}, "failed": {"barrier for electrons": "an error in a change of 1.63 eV, against a bar of 0.50 and 1.60 for predicting no change"}}, "known_limit": "Against 12 measured cases on GaN and SiC, ten of this method's conduction edges were within about 0.8 eV, as often high as low. MgO's was about 3 eV too low, and that of an oxide of Al and Ti 1.5 eV too high. So a change in the barrier for electrons between insulators was no better than predicting none.", "caveats": ["By our own rule, a cell is partly crystallised if its cations' strongest Bragg peak is over half a perfect crystal's. Glassy ones have 0.15 to 0.4 of it, and some lie between.", "The hybrid's gaps of these glasses can miss those of real films by about 2 eV either way. Silica's is 9.9 eV against a measured 8.9 (Afanas'ev and Stesmans, 2000), and MgO's barriers on GaN are 2.3 eV for holes and 0.1 for electrons, against a measured 1.2 and 2.8 (Supardan and colleagues, 2019)."], "quench_ps": 13.8, "partly_crystallised": false, "density_g_cm3": 4.601, "optical_permittivity_zz": 4.529, "gap_ev": {"r2scan": 3.239, "hse06": 4.484, "dielectric_dependent_pbe0": 4.968, "dielectric_dependent_pbe0_with_vibrations": 4.736}, "cations": {"Lu": {"anions_around": 7.0, "median_bond_angstrom": 2.272}, "Ti": {"anions_around": 5.25, "median_bond_angstrom": 1.908}}, "largest_force_left_ev_angstrom": 0.024, "structure_from_learned_potential": {"lattice_angstrom": [[11.458, 0.0, 0.0], [0.0, 11.458, 0.0], [0.0, 0.0, 11.458]], "sites_fractional": [["O", 0.6793, 0.5632, 0.8005], ["O", 0.4374, 0.8567, 0.0899], ["O", 0.3406, 0.759, 0.8018], ["O", 0.6324, 0.6959, 0.0211], ["O", 0.6486, 0.1929, 0.5964], ["O", 0.578, 0.4057, 0.4851], ["O", 0.0276, 0.3741, 0.1425], ["Ti", 0.6685, 0.3925, 0.8186], ["O", 0.7621, 0.7715, 0.7954], ["O", 0.1036, 0.6697, 0.8397], ["O", 0.0468, 0.4334, 0.8265], ["O", 0.4155, 0.4188, 0.0397], ["O", 0.279, 0.5165, 0.7478], ["O", 0.6421, 0.4137, 0.9706], ["Ti", 0.112, 0.5432, 0.7326], ["O", 0.2198, 0.6495, 0.2026], ["Ti", 0.5249, 0.7272, 0.1358], ["Ti", 0.9118, 0.7488, 0.2609], ["O", 0.1388, 0.5319, 0.04], ["O", 0.2242, 0.327, 0.968], ["O", 0.3764, 0.2124, 0.8242], ["Ti", 0.5709, 0.3708, 0.1131], ["Ti", 0.307, 0.2925, 0.1196], ["Ti", 0.0175, 0.1904, 0.1177], ["Ti", 0.6222, 0.6708, 0.6848], ["O", 0.8428, 0.0734, 0.1022], ["Ti", 0.7463, 0.6594, 0.9167], ["O", 0.9452, 0.8289, 0.6492], ["O", 0.5785, 0.0484, 0.9796], ["Lu", 0.0436, 0.6962, 0.0152], ["Ti", 0.9328, 0.9542, 0.0098], ["Ti", 0.3713, 0.8962, 0.4662], ["O", 0.4474, 0.2802, 0.2014], ["O", 0.2244, 0.8451, 0.4171], ["O", 0.9586, 0.5881, 0.6698], ["O", 0.9428, 0.1757, 0.2673], ["Lu", 0.5173, 0.101, 0.1818], ["O", 0.9196, 0.8249, 0.1007], ["O", 0.3775, 0.1397, 0.0482], ["O", 0.6897, 0.6356, 0.5538], ["Ti", 0.3314, 0.6706, 0.6795], ["O", 0.7661, 0.3415, 0.3666], ["Lu", 0.2352, 0.0071, 0.1109], ["O", 0.1696, 0.6868, 0.6357], ["O", 0.0381, 0.3701, 0.3682], ["Lu", 0.3061, 0.6656, 0.373], ["O", 0.3911, 0.2859, 0.5917], ["O", 0.737, 0.9952, 0.6874], ["O", 0.9009, 0.9278, 0.3048], ["Ti", 0.6539, 0.2373, 0.4507], ["Ti", 0.3225, 0.5618, 0.1224], ["Ti", 0.0974, 0.5022, 0.2168], ["Lu", 0.8097, 0.1819, 0.6908], ["O", 0.3507, 0.0621, 0.2777], ["O", 0.1222, 0.9547, 0.2432], ["O", 0.8797, 0.6125, 0.9658], ["O", 0.2536, 0.4228, 0.2008], ["Ti", 0.1755, 0.4126, 0.4559], ["O", 0.8036, 0.3776, 0.7183], ["O", 0.1912, 0.1667, 0.6801], ["Ti", 0.0773, 0.3873, 0.9762], ["Ti", 0.9102, 0.2769, 0.3954], ["O", 0.3356, 0.0618, 0.5212], ["O", 0.3392, 0.5038, 0.4965], ["O", 0.1776, 0.1928, 0.1523], ["O", 0.7162, 0.2204, 0.8587], ["Ti", 0.3623, 0.165, 0.3968], ["Lu", 0.6987, 0.5163, 0.3793], ["O", 0.5269, 0.1781, 0.3786], ["O", 0.5271, 0.3881, 0.7496], ["O", 0.9822, 0.8618, 0.8728], ["O", 0.4675, 0.0435, 0.7295], ["O", 0.8123, 0.6589, 0.3329], ["Ti", 0.0795, 0.913, 0.3802], ["O", 0.6537, 0.22, 0.1081], ["Lu", 0.8713, 0.6991, 0.5209], ["O", 0.5662, 0.8212, 0.6929], ["Ti", 0.3475, 0.1575, 0.6685], ["O", 0.7351, 0.8389, 0.4584], ["O", 0.9221, 0.2687, 0.557], ["Ti", 0.8194, 0.053, 0.2758], ["O", 0.6287, 0.7606, 0.2474], ["O", 0.6286, 0.4653, 0.213], ["O", 0.4836, 0.5888, 0.6611], ["O", 0.1626, 0.9232, 0.7051], ["O", 0.951, 0.0603, 0.7218], ["Ti", 0.5836, 0.9684, 0.6464], ["O", 0.061, 0.0429, 0.0356], ["O", 0.9785, 0.2524, 0.9788], ["Ti", 0.7184, 0.1258, 0.9852], ["O", 0.536, 0.9574, 0.4955], ["Ti", 0.9203, 0.437, 0.6176], ["O", 0.8081, 0.9966, 0.9067], ["O", 0.3754, 0.7619, 0.5518], ["O", 0.0995, 0.4291, 0.5962], ["O", 0.6607, 0.9985, 0.2643], ["O", 0.2563, 0.2791, 0.4023], ["Ti", 0.0876, 0.051, 0.6438], ["Ti", 0.4333, 0.0796, 0.9044], ["Ti", 0.85, 0.9071, 0.7684], ["Ti", 0.08, 0.7925, 0.7316], ["O", 0.0641, 0.0311, 0.4892], ["Lu", 0.3676, 0.396, 0.8604], ["O", 0.3304, 0.9674, 0.9175], ["O", 0.9926, 0.6252, 0.1926], ["O", 0.3879, 0.6521, 0.0062], ["O", 0.8595, 0.499, 0.4925], ["O", 0.4353, 0.6111, 0.2276], ["O", 0.1542, 0.5476, 0.3757], ["Ti", 0.4592, 0.4355, 0.5813], ["Ti", 0.3354, 0.8035, 0.9627], ["O", 0.1966, 0.821, 0.0259], ["O", 0.4437, 0.8265, 0.3473], ["Ti", 0.6208, 0.8722, 0.3671], ["O", 0.0039, 0.7621, 0.3937], ["O", 0.7841, 0.1343, 0.4142]]}, "structure_after_r2scan": {"lattice_angstrom": [[11.403, -0.028, 0.003], [-0.028, 11.423, -0.105], [0.003, -0.105, 11.492]], "sites_fractional": [["O", 0.6748, 0.5605, 0.8076], ["O", 0.438, 0.8595, 0.0927], ["O", 0.3522, 0.7568, 0.8059], ["O", 0.6295, 0.6962, 0.0236], ["O", 0.653, 0.2022, 0.5959], ["O", 0.5752, 0.4066, 0.4759], ["O", 0.0232, 0.3703, 0.1372], ["Ti", 0.6658, 0.3895, 0.8088], ["O", 0.7572, 0.7711, 0.7943], ["O", 0.106, 0.6639, 0.8414], ["O", 0.05, 0.4302, 0.8264], ["O", 0.4076, 0.4264, 0.0571], ["O", 0.29, 0.5119, 0.7549], ["O", 0.5906, 0.3939, 0.9488], ["Ti", 0.127, 0.5334, 0.7356], ["O", 0.2105, 0.6537, 0.2084], ["Ti", 0.52, 0.7268, 0.1379], ["Ti", 0.9104, 0.7486, 0.2597], ["O", 0.1388, 0.5293, 0.0439], ["O", 0.2342, 0.3292, 0.9681], ["O", 0.3887, 0.2186, 0.8233], ["Ti", 0.5637, 0.3707, 0.1138], ["Ti", 0.3054, 0.2967, 0.1238], ["Ti", 0.0144, 0.1922, 0.1152], ["Ti", 0.6258, 0.669, 0.6867], ["O", 0.8443, 0.0792, 0.1018], ["Ti", 0.7446, 0.6645, 0.9176], ["O", 0.9387, 0.828, 0.6476], ["O", 0.581, 0.0512, 0.9742], ["Lu", 0.0439, 0.6925, 0.0168], ["Ti", 0.9324, 0.9509, 0.009], ["Ti", 0.3694, 0.8964, 0.4708], ["O", 0.4496, 0.2861, 0.2063], ["O", 0.2203, 0.8439, 0.4258], ["O", 0.9654, 0.5941, 0.6687], ["O", 0.9449, 0.1771, 0.2691], ["Lu", 0.5197, 0.1047, 0.1844], ["O", 0.9179, 0.8234, 0.1011], ["O", 0.3817, 0.1458, 0.0495], ["O", 0.692, 0.6339, 0.5548], ["Ti", 0.3396, 0.6705, 0.6808], ["O", 0.7642, 0.342, 0.3589], ["Lu", 0.2369, 0.0096, 0.1114], ["O", 0.1773, 0.6756, 0.6391], ["O", 0.0371, 0.3776, 0.3595], ["Lu", 0.301, 0.6669, 0.3765], ["O", 0.3917, 0.2798, 0.5808], ["O", 0.7368, 0.9983, 0.6885], ["O", 0.9047, 0.931, 0.3049], ["Ti", 0.6553, 0.2392, 0.4494], ["Ti", 0.3131, 0.5654, 0.1265], ["Ti", 0.0902, 0.4991, 0.2231], ["Lu", 0.8162, 0.184, 0.6857], ["O", 0.3508, 0.069, 0.2751], ["O", 0.1299, 0.9546, 0.2478], ["O", 0.8767, 0.6128, 0.9645], ["O", 0.2466, 0.425, 0.2096], ["Ti", 0.1784, 0.4159, 0.4544], ["O", 0.8061, 0.3818, 0.7157], ["O", 0.1961, 0.1556, 0.6911], ["Ti", 0.0836, 0.3822, 0.9738], ["Ti", 0.9106, 0.2831, 0.3927], ["O", 0.3333, 0.0613, 0.521], ["O", 0.334, 0.5005, 0.4943], ["O", 0.1759, 0.1945, 0.1494], ["O", 0.7256, 0.2239, 0.8569], ["Ti", 0.3609, 0.1668, 0.4], ["Lu", 0.6976, 0.5158, 0.3732], ["O", 0.5283, 0.1754, 0.3776], ["O", 0.5323, 0.3852, 0.7284], ["O", 0.978, 0.8569, 0.8723], ["O", 0.4656, 0.0409, 0.7283], ["O", 0.8088, 0.6605, 0.3322], ["Ti", 0.0786, 0.9148, 0.3815], ["O", 0.654, 0.2252, 0.1054], ["Lu", 0.8702, 0.6997, 0.5174], ["O", 0.5648, 0.8171, 0.6897], ["Ti", 0.3516, 0.1571, 0.6703], ["O", 0.7335, 0.8416, 0.4587], ["O", 0.9244, 0.2738, 0.5527], ["Ti", 0.8214, 0.0549, 0.2749], ["O", 0.6241, 0.7601, 0.2513], ["O", 0.6325, 0.4739, 0.2008], ["O", 0.4866, 0.5857, 0.6566], ["O", 0.1583, 0.9064, 0.7062], ["O", 0.9527, 0.0575, 0.7257], ["Ti", 0.584, 0.9647, 0.6478], ["O", 0.0607, 0.0386, 0.0388], ["O", 0.9861, 0.2463, 0.9713], ["Ti", 0.7217, 0.1296, 0.9827], ["O", 0.5356, 0.9599, 0.498], ["Ti", 0.9228, 0.4442, 0.6167], ["O", 0.8075, 0.996, 0.9084], ["O", 0.3772, 0.7593, 0.5518], ["O", 0.1029, 0.4284, 0.5962], ["O", 0.6624, 0.9989, 0.2612], ["O", 0.25, 0.277, 0.3999], ["Ti", 0.0911, 0.0395, 0.6509], ["Ti", 0.4347, 0.0836, 0.9063], ["Ti", 0.8499, 0.9082, 0.7676], ["Ti", 0.0725, 0.7754, 0.728], ["O", 0.065, 0.0298, 0.496], ["Lu", 0.3939, 0.4015, 0.8716], ["O", 0.3314, 0.9695, 0.92], ["O", 0.9869, 0.622, 0.1921], ["O", 0.384, 0.6532, 0.0116], ["O", 0.8607, 0.5, 0.49], ["O", 0.4284, 0.6159, 0.2324], ["O", 0.1474, 0.5524, 0.3809], ["Ti", 0.4583, 0.4315, 0.5759], ["Ti", 0.3365, 0.8052, 0.9648], ["O", 0.1961, 0.8213, 0.0264], ["O", 0.4388, 0.8328, 0.3475], ["Ti", 0.6197, 0.8759, 0.3673], ["O", 0.0023, 0.7629, 0.3921], ["O", 0.7848, 0.1361, 0.4138]]}, "run_times": ["r²SCAN and HSE06 on the channel's crystal in our DFT code (4 atoms): 11 s on 16 vCPUs (Intel Xeon).", "melt and quench of the insulator on the channel with PET-MAD, 10 runs (293 atoms): 819 to 1,983 s each on 16 vCPUs (AMD EPYC, Intel Xeon).", "r²SCAN relaxation of the stack in our DFT code, 10 runs (383 atoms): 527 to 1,035 s each on 16 vCPUs (Intel Xeon).", "melt, quench and vibrations of the glass with PET-MAD, on its energy's gradient, 6 runs (116 atoms): 3,354 to 4,105 s each on 4 vCPUs (AMD EPYC).", "r²SCAN relaxation of the glass in our DFT code, 6 runs (116 atoms): 348 to 1,095 s each on 16 vCPUs (AMD EPYC, Intel Xeon).", "levels of the glass in our DFT code, once with HSE06 and twice with dielectric-dependent PBE0, 6 runs (116 atoms): 437 to 991 s each on 16 vCPUs (AMD EPYC, Intel Xeon)."]}